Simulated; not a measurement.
{"formula": "CaAu2In3", "space_group": "Pmc2_1", "property": "relaxed structure and formation energy", "method": {"name": "r²SCAN", "program": "our DFT code", "known_error": "On alloys and other crystals with few anions or none in our tests, it missed measured formation enthalpies by 0.05 eV per atom and volumes by 1.5% on average. Its competing phases and elements may have used any of our builds. Put on one zero, their energies agreed within 0.13 meV per atom in nine of ten, but about one magnetic run in fifty ended in another state."}, "notes": ["A learned potential took the relaxation's first steps, and DFT finished it. No distortion of lower symmetry was looked for, except any that an order of spins or orbitals brings, so the crystal may be unstable against one.", "The values with spin–orbit coupling rest on a further run, with no atom moved. All the others leave it out. In our tests on six compounds, our DFT code and VASP differed by 0.01 eV per atom on average in the coupling's effect on the formation energy.", "The hull is built from a list of measured and predicted phases of these elements, in the same method. Most of those were relaxed by a learned potential and then loosely by DFT, which in a few left the potential's cell as it was.", "In our tests the cohesive energies of 22 transition metals missed by 0.4 eV per atom on average, and a compound carries its elements' errors in proportion.", "The states at the Fermi level are averaged over about 0.1 eV.", "A label such as Au1 counts that element's sites, in the structure's order.", "The formation energy is relative to fcc Ca, fcc Au and tetragonal In.", "Our list of phases has no other structure of this formula, so none was compared."], "values": {"formation_energy_eV_per_atom": -0.515, "energy_above_hull_meV_per_atom": 32, "cohesive_energy_eV_per_atom": 3.2, "band_gap_eV": 0.0, "states_at_fermi_level_per_eV_per_atom": 0.31, "unenhanced_sommerfeld_coefficient_mJ_per_K2_per_mol_of_atoms": 0.72, "density_g_per_cm3": 9.35, "volume_Å3_per_atom": 23.04, "magnetic_order": "none", "formation_energy_with_spin_orbit_eV_per_atom": -0.526, "band_gap_with_spin_orbit_eV": 0.0, "states_at_fermi_level_with_spin_orbit_per_eV_per_atom": 0.31, "dimensions_of_bonding": 3, "is_polar": true, "nearest_neighbours_Å": {"Au–In": 2.71, "Ca–Au": 3.08}, "neighbours": {"Ca": "5 Au (1 at 3.08, 2 at 3.10 and 2 at 3.22 Å) and 8 In at 3.39 to 3.57 Å", "Au1": "8 In at 2.71 to 3.18 Å and 1 Ca at 3.08 Å", "Au2": "5 In at 2.79 to 2.97 Å and 4 Ca (2 at 3.10 and 2 at 3.22 Å)", "In1": "4 Au (1 at 2.71, 2 at 2.81 and 1 at 2.89 Å), 6 In (2 at 3.15, 2 at 3.42 and 2 at 3.48 Å) and 2 Ca at 3.39 and 3.57 Å [distorted cuboctahedron]", "In2": "4 Au (1 at 2.79, 2 at 2.83 and 1 at 2.95 Å), 4 In (2 at 3.15, 1 at 3.43 and 1 at 3.49 Å) and 4 Ca (2 at 3.43 and 2 at 3.44 Å) [distorted cuboctahedron]", "In3": "5 Au (1 at 2.97, 2 at 3.10 and 2 at 3.18 Å), 6 In at 3.42 to 3.49 Å and 2 Ca at 3.51 Å"}, "lowest_mixture_of_other_formulas": [{"formula": "Ca2Au3In4", "space_group": "Pnma", "share_of_atoms": 0.75, "formation_energy_eV_per_atom": -0.626, "structure_is_from": "the Materials Project"}, {"formula": "AuIn2", "space_group": "Fm-3m", "share_of_atoms": 0.25, "formation_energy_eV_per_atom": -0.312, "structure_is_from": "the Materials Project"}], "energy_above_that_mixture_meV_per_atom": 32}, "structure": {"cell": {"a": 4.345, "b": 8.368, "c": 7.605}, "sites": [["Ca", "2a", 0, 0.0855, 0], ["Au", "2a", 0, 0.388, 0.2296], ["Au", "2b", 0.5, 0.1228, 0.7113], ["In", "2a", 0, 0.3098, 0.6004], ["In", "2b", 0.5, 0.1922, 0.3307], ["In", "2b", 0.5, 0.4102, 0.9403]], "relaxed_in": "r²SCAN", "before_relaxation": {"source": "a calculated one from the Alexandria database", "space_group": "Pmc2_1", "cell": {"a": 4.4, "b": 8.446, "c": 7.688}, "sites": [["Ca", "2a", 0, 0.0848, 0], ["Au", "2a", 0, 0.3839, 0.2295], ["Au", "2b", 0.5, 0.1213, 0.7112], ["In", "2a", 0, 0.3104, 0.6045], ["In", "2b", 0.5, 0.1927, 0.3336], ["In", "2b", 0.5, 0.4118, 0.9421]]}}, "notes_on_the_results": {"notes": ["The relaxed crystal is itself among the listed phases, one from Alexandria.", "No lower state came from starting with parallel spins."]}, "run_times": {"relaxation_and_ground_state": ["The learned potential PET-MAD, first guess at the structure, which DFT may not use (12 atoms): 12 s on 4 vCPUs (Intel Xeon).", "Our DFT code, r²SCAN single point, 4 runs (12 atoms): from 20 s (128 k-points, light settings) to 34 s (128 k-points, spin-polarised, light settings) on 4 vCPUs (AMD EPYC), summing to 1.8 min.", "Our DFT code, r²SCAN single point (12 atoms, 320 k-points): 17 s on 16 vCPUs (AMD EPYC).", "Our DFT code, r²SCAN relaxation, 2 runs (12 atoms): 13 s (144 k-points, 4 steps) and 22 s (320 k-points, 3 steps) on 16 vCPUs (AMD EPYC).", "Our DFT code, r²SCAN single point with band energies (12 atoms, 168 k-points, bands at 170 k-points): 31 s on 16 vCPUs (AMD EPYC).", "Our DFT code, r²SCAN single point with density of states (12 atoms, 72 k-points, 576-point k-mesh for the density of states): 19 s on 16 vCPUs (AMD EPYC).", "Our DFT code, r²SCAN+SOC single point with density of states (12 atoms, 72 k-points, 576-point k-mesh for the density of states): 49 s on 16 vCPUs (AMD EPYC).", "Together these used 48 vCPU-minutes."]}}